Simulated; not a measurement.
{"formula": "La3BiO2", "space_group": "I4/mmm", "property": "plasma frequency and Fermi velocity", "method": {"name": "r²SCAN", "program": "The DFT code and BoltzTraP2 26.3.1", "known_error": "In our tests on 28 metals, its plasma frequencies missed the measured ones by 13% in the median and were mostly too high, most of all in the magnets Fe and FeSn, at 1.7 and 2.6 times the measured."}, "notes": ["BoltzTraP2 interpolated the bands from 153 irreducible k-points. The sums over the Fermi surface are at 300 K, without spin–orbit coupling. The plasma frequency is Drude's, unscreened. All electrons are taken to have one mean free path λ, which isn't calculated. Correlations that make electrons heavier are left out."], "values": {"plasma_frequency_eV": 3.48, "rms_fermi_velocity_1e5_m_per_s": 4.2, "resistivity_times_mean_free_path_1e-16_ohm_m2": 18.1, "lowest_plasma_frequency_eV": 2.28, "highest_plasma_frequency_eV": 3.94, "resistivity_times_mean_free_path_along_best_axis_1e-16_ohm_m2": 14.6, "resistivity_times_mean_free_path_along_worst_axis_1e-16_ohm_m2": 34.4}, "structure": {"cell": {"a": 4.835, "c": 12.297}, "sites": [["La", "2a", 0, 0, 0], ["La", "4d", 0, 0.5, 0.25], ["Bi", "2b", 0, 0, 0.5], ["O", "4e", 0, 0, 0.1983]], "relaxed_in": "r²SCAN", "starting_structure": "a calculated one from the Alexandria database"}, "ground_state": {"method": "r²SCAN", "program": "dft", "energy_above_hull_meV_per_atom": 96, "magnetic_order": "none"}, "notes_on_the_results": {"notes": ["The plasma frequency is 3.94 eV in the ab plane and 2.28 along c, with a root mean square of 3.48. On their own k-mesh, these sums have 0.63 states per eV and atom at the Fermi level.", "The resistivity times λ is 14.6 × 10⁻¹⁶ Ω m² in the ab plane and 34.4 along c, with a harmonic mean of 18.1."]}, "run_times": {"this_property": ["r²SCAN single point with band energies, 2 runs (6 atoms, 288 k-points): 10 s (bands at 60 k-points) and 18 s (bands at 153 k-points) on 4 vCPUs (AMD EPYC).", "r²SCAN single point with band energies (6 atoms, 288 k-points, bands at 320 k-points): 12 s on 16 vCPUs (AMD EPYC).", "BoltzTraP2, band interpolation and Boltzmann transport, 2 runs (6 atoms, 4 bands): 3 s (60 irreducible k-points) and 3 s (153 irreducible k-points) on 4 vCPUs (AMD EPYC).", "Together these used 5.5 vCPU-minutes."]}}